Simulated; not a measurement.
{"formula": "YSBr", "space_group": "Pmmn", "property": "orbital make-up of the electronic states", "method": {"name": "r²SCAN+rVV10, with Löwdin's projections of the states", "program": "our DFT code", "known_error": "In our tests on 61 crystals, our DFT code and VASP agreed within 0.05 eV on a centre and 1 point on a share nine times in ten, but another choice of orbitals often changes a share by 10 to 60% of itself, and typically moves a centre by 0.1 eV, or by 0.3 for an early metal's d and 0.7 for a metal's p."}, "notes": ["Our DFT code projects the states on free atoms' orbitals, made orthogonal by Löwdin's method, and our own script averages over energy, so counts and shares are approximate.", "A shell's centre is the mean energy of the middle 80% of its filled states, over all its element's atoms, and its marks are the means around their 10% and 90% points. Its count includes its share of the bonds, so a formally empty shell has one too.", "Energies are from the valence-band top, and states are counted down to −17 eV. A shell may have gaps between its marks, so its centre is a mean and needn't be a level. Weight in a distant band can pull a mark far out, and the centre too.", "The shares of the highest filled and the lowest empty state are means over any states that are degenerate with them. Those within 0.3 eV can differ, since a flatter band nearby can outweigh that state.", "The rest of the states lies in shells that aren't named, such as most elements' outer s, or in no orbital, as between the atoms. Most metals' empty p shells aren't projected on, so their neighbours' counts and shares take in part of that weight.", "The d shell of Y is wide enough to take in part of the neighbours' states, so its weight in the filled states can be too high.", "These states are calculated without spin–orbit coupling, which would split Br 4p.", "The remaining notes are on the crystal's structure and ground state.", "The gap in r²SCAN+rVV10 is typically 20 to 30% too narrow, by our tests."], "caution": "The crystal's structure or ground state is in some doubt; see the notes after the results.", "structure": {"origin_choice": 2, "cell": {"a": 4.062, "b": 5.362, "c": 8.009}, "sites": [["Y", "2a", 0.25, 0.25, 0.1416], ["S", "2b", 0.25, 0.75, 0.0882], ["Br", "2b", 0.25, 0.75, 0.6163]], "relaxed_in": "r²SCAN+rVV10", "starting_structure": "a calculated one, made by putting other elements into a structure from the Materials Project or the Crystallography Open Database and relaxing it with the learned potential PET-OMat"}, "values": {"filled_shells": {"Y 4d": {"electrons_per_atom": 1.7, "centre_eV": null, "lower_mark_eV": null, "upper_mark_eV": -0.9}, "S 3p": {"electrons_per_atom": 4.8, "centre_eV": -1.46, "lower_mark_eV": -2.8, "upper_mark_eV": -0.4}, "Br 4p": {"electrons_per_atom": 5.4, "centre_eV": -1.7, "lower_mark_eV": -2.7, "upper_mark_eV": -0.7}}, "shares_within_0.3_eV_of_the_valence_band_top_percent": {"S 3p": 64, "Br 4p": 31, "Y 4d": 3, "the rest": 2}, "shares_within_0.3_eV_of_the_conduction_band_bottom_percent": {"Y 4d": 79, "S 3p": 8, "Br 4p": 5, "the rest": 8}, "shares_of_the_highest_filled_state_percent": {"S 3p": 89, "Br 4p": 9, "Y 4d": 1, "the rest": 2}, "shares_of_the_lowest_empty_state_percent": {"Y 4d": 76, "S 3p": 9, "Br 4p": 1, "the rest": 13}}, "ground_state": {"method": "r²SCAN+rVV10", "program": "our DFT code", "energy_above_hull_meV_per_atom": 0, "magnetic_order": "none"}, "notes_on_the_results": {"notes": ["Part of Y 4d lies far down, among the s bands, which pull its lower mark down to −11.5 eV, and can pull its centre too, which comes out at −2.86 eV, so neither is given as a value.", "The remaining notes are on the crystal's structure and ground state.", "The crystal's relaxation moved far from the starting structure."]}, "run_times": {"this_property": ["Our DFT code, r²SCAN+rVV10 single point with density of states (6 atoms, 90 k-points, 1,078-point k-mesh for the density of states): 6 s on 16 vCPUs (AMD EPYC)."]}}